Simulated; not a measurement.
{"formula": "CuIn5S8", "space_group": "F-43m", "property": "surface energy and band edges", "of": {"face": "(1 0 0)", "terminations": ["half a plane of Cu, with 2 S at 1.24 Å beneath it as cut", "half a plane of Cu, with 2 S at 1.25 Å beneath it as cut"]}, "method": {"name": "r²SCAN on a slab, with HSE06 for the band edges that are marked so", "program": "dft", "known_error": "In our tests on ten faces, ionisation energies were on average 0.4 eV off in HSE06 and 0.8 in r²SCAN, and up to 1.1 and 1.7 too low (MgO), and seven faces' affinities 0.3 and 0.4 eV off on average, and up to 0.9 and 1.2; the surface energy is untested."}, "notes": ["The cut leaves half of one plane on each side, and a face that ends in a whole plane can have very different values.", "The cut breaks 6.9 In–S (2.66 Å) and 3.5 Cu–S (2.36 Å) bonds per nm², for the two new faces together.", "The slab's two sides differ, so its energy and stress are their means, and any pair of numbers is in the order of the terminations.", "The slab is bare and stoichiometric. A learned potential (PET-OMat) chose its cut and starting positions, from which r²SCAN relaxed it, with its middle held. A reconstruction may have been missed.", "The remaining notes are on the crystal's structure and ground state.", "r²SCAN puts Cu's and Ag's filled d levels too high, so such a compound's gap is typically 0.6 to 1.1 eV too narrow, and can close."], "caution": "Some of these results are doubtful; see the notes after them.", "values": {"mean_surface_energy_J_per_m2": 0.31, "ionisation_energy_eV": [5.55, 5.55], "electron_affinity_eV": [5.17, 5.17], "ionisation_energy_hse06_eV": [6.15, 6.15], "electron_affinity_hse06_eV": [5.06, 5.06], "mean_tensile_surface_stress_averaged_over_directions_N_per_m": 0.9, "outer_atoms_move_out_from_slab_middle_A": [{"Cu": -1.11}, {"Cu": -1.13}]}, "structure": {"cell": {"a": 10.729}, "sites": [["Cu", "4a", 0, 0, 0], ["In", "4c", 0.25, 0.25, 0.25], ["In", "16e", 0.6313, 0.6313, 0.6313], ["S", "16e", 0.3839, 0.3839, 0.3839], ["S", "16e", 0.8732, 0.8732, 0.8732]], "relaxed_in": "r²SCAN", "starting_structure": "a calculated one from the Materials Project", "slab": {"atoms": 84, "thickness_A": 16.1, "surface_cell": {"a": 7.59, "b": 15.17, "gamma": 90.0}}}, "ground_state": {"method": "r²SCAN", "program": "dft", "energy_above_hull_meV_per_atom": 0, "magnetic_order": "none"}, "notes_on_the_results": {"notes": ["Relaxing moves Cu atoms by up to 1.1 Å, so the values are of a face that has rearranged, and may no longer end as it was cut.", "Another cut of this face, which the learned potential puts about as low or lower, wasn't calculated to the end or failed a check.", "The remaining notes are on the crystal's structure and ground state.", "Learned potentials relaxed some other structures of this formula and put them higher, and DFT didn't calculate them, so one may still be lower."]}, "run_times": {"this_property": ["The learned potential PET-OMat, first guess at the structure, which DFT may not use (14 atoms): 8 s on 4 vCPUs (AMD EPYC).", "The learned potential PET-OMat, screening and relaxations of candidate slabs, 3 runs (at most 128 atoms): from 59 s (1 face) to 5.6 min (8 faces) on 16 vCPUs, summing to 7.9 min.", "r²SCAN single point, 15 runs: from 19 s (42 atoms, 16 k-points, cell with vacuum) to 86 s (42 atoms, 64 k-points, cell with vacuum) on 16 vCPUs (AMD EPYC), summing to 11 min.", "r²SCAN single point, 7 runs: from 28 s (14 atoms, 96 k-points) to 2.4 min (14 atoms, 704 k-points) on 4 vCPUs (AMD EPYC), summing to 6.5 min.", "r²SCAN relaxation in a fixed cell, 7 runs (cell with vacuum): from 16 s (28 atoms, 9 k-points, 5 steps) to 1.9 min (84 atoms, 6 k-points, 6 steps) on 16 vCPUs (AMD EPYC), summing to 5.2 min.", "r²SCAN single point with band energies, 2 runs (bands at 14 k-points, cell with vacuum): 1.7 min (70 atoms, 12 k-points) and 2.6 min (84 atoms, 8 k-points) on 16 vCPUs (AMD EPYC).", "r²SCAN single point with band energies (14 atoms, 4×4×4 k-mesh, bands at 1 k-point): 11 s on 4 vCPUs (AMD EPYC).", "HSE06 single point with band energies (14 atoms, 4×4×4 k-mesh, bands at 1 k-point): 53 s on 16 vCPUs (AMD EPYC).", "HSE06 single point, 3 runs (cell with vacuum): from 62 s (28 atoms, 9 k-points) to 5.1 min (56 atoms, 6 k-points) on 16 vCPUs (AMD EPYC), summing to 9.4 min.", "Together these used 11 vCPU-hours.", "These runs were for 5 cuts of its faces together."]}}